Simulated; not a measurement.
{"formula": "CuMnHfSe4", "space_group": "Imma", "property": "relaxed structure and formation energy", "method": {"name": "r²SCAN", "program": "dft", "known_error": "On magnetic metals in our tests, it missed measured formation enthalpies by 0.08 eV per atom and volumes by 2% on average. Its competing phases and elements may have used one too. Put on one zero, their energies agreed within 0.13 meV per atom in nine of ten, but about one magnetic run in fifty ended in another state."}, "notes": ["A learned potential took the relaxation's first steps, and DFT finished it. No distortion of lower symmetry was looked for, except any that an order of spins or orbitals brings, so the crystal may be unstable against one.", "The values with spin–orbit coupling rest on a further run, with no atom moved and the spins started along c. All the others leave it out.", "The hull is built from a list of measured and predicted phases of these elements, in the same method. Most of those were relaxed by a learned potential and then loosely by DFT, which in a few left the potential's cell as it was.", "In our tests the cohesive energies of 22 transition metals missed by 0.4 eV per atom on average, and a compound carries its elements' errors in proportion.", "The states at the Fermi level are averaged over about 0.1 eV.", "A label such as Se1 counts that element's sites, in the structure's order.", "Our list of phases has no other structure of this formula, so none was compared.", "Without a U, r²SCAN can turn an insulating sulfide or selenide with moments into a metal, as r²SCAN did GaV₄S₈ in our tests, though most such metals had no gap in HSE06 either.", "r²SCAN can give a metal moments that are too large, or that the real one lacks, and can choose the wrong order."], "values": {"formation_energy_eV_per_atom": -0.975, "energy_above_hull_meV_per_atom": 22, "cohesive_energy_eV_per_atom": 4.35, "band_gap_eV": 0.0, "states_at_fermi_level_per_eV_per_atom": 0.29, "unenhanced_sommerfeld_coefficient_mJ_per_K2_per_mol_of_atoms": 0.69, "density_g_per_cm3": 6.56, "volume_Å3_per_atom": 22.16, "magnetic_order": "ferromagnetic", "kind_of_order_is_decided_in_this_method": true, "net_moment_μB_per_formula_unit": 4.0, "formation_energy_with_spin_orbit_eV_per_atom": -0.974, "band_gap_with_spin_orbit_eV": 0.0, "states_at_fermi_level_with_spin_orbit_per_eV_per_atom": 0.3, "dimensions_of_bonding": 3, "is_polar": false, "nearest_neighbours_Å": {"Cu–Se": 2.38, "Mn–Se": 2.61, "Hf–Se": 2.66}, "neighbours": {"Cu": "4 Se (2 at 2.38 and 2 at 2.42 Å) [CuSe₄ tetrahedron, angles 106 to 114°]", "Mn": "6 Se (4 at 2.61 and 2 at 2.65 Å) [MnSe₆ octahedron, angles 86 to 94°]", "Hf": "6 Se (2 at 2.66 and 4 at 2.67 Å) [HfSe₆ octahedron]", "Se1": "1 Cu at 2.42 Å, 1 Mn at 2.65 Å and 2 Hf at 2.67 Å", "Se2": "1 Cu at 2.38 Å, 2 Mn at 2.61 Å and 1 Hf at 2.66 Å"}, "shortest_distances_of_other_pairs_Å": {"Hf–Hf": 3.79, "Mn–Hf": 3.8, "Mn–Mn": 3.81}, "lowest_mixture_of_other_formulas": [{"formula": "HfSe2", "space_group": "P-3m1", "share_of_atoms": 0.429, "formation_energy_eV_per_atom": -1.554, "structure_is_from": "the Materials Project"}, {"formula": "CuMn2Se4", "space_group": "Fd-3m", "share_of_atoms": 0.25, "formation_energy_eV_per_atom": -0.651, "structure_is_by_analogy": true}, {"formula": "Cu3Se2", "space_group": "P-42_1m", "share_of_atoms": 0.179, "formation_energy_eV_per_atom": -0.191, "structure_is_from": "the Materials Project"}, {"formula": "MnSe", "space_group": "F-43m", "share_of_atoms": 0.143, "formation_energy_eV_per_atom": -0.94, "structure_is_from": "the Materials Project"}], "energy_above_that_mixture_meV_per_atom": 22}, "structure": {"cell": {"a": 7.581, "b": 7.627, "c": 10.73}, "sites": [["Cu", "4e", 0, 0.25, 0.6181], ["Mn", "4a", 0, 0, 0], ["Hf", "4c", 0.25, 0.25, 0.25], ["Se", "8h", 0, 0.004, 0.2469], ["Se", "8i", 0.236, 0.25, 0.0023]], "relaxed_in": "r²SCAN", "before_relaxation": {"source": "a calculated one, made by putting other elements into a structure from the Materials Project or the Crystallography Open Database and relaxing it with the learned potential PET-OMat", "space_group": "Imma", "cell": {"a": 7.605, "b": 7.657, "c": 10.734}, "sites": [["Cu", "4e", 0, 0.25, 0.6178], ["Mn", "4a", 0, 0, 0], ["Hf", "4c", 0.25, 0.25, 0.25], ["Se", "8h", 0, 0.0047, 0.2475], ["Se", "8i", 0.2311, 0.25, 0.001]]}}, "notes_on_the_results": {"notes": ["Through its 4 Se, Cu shares corners with 6 Mn and 6 Hf. Through its 6 Se, Mn shares edges with 2 Mn and 4 Hf, and corners with 6 Cu. Through its 6 Se, Hf shares edges with 4 Mn and 2 Hf, and corners with 6 Cu.", "The formation energy is relative to fcc Cu, antiferromagnetic δ-Mn (lower in r²SCAN than its usual form), hcp Hf and trigonal Se.", "The MnSe in the mixture lies 40 meV per atom below its usual form, which is in space group Fm-3m (COD 1541251).", "It has no gap, as the valence and conduction bands overlap, by at least 0.42 eV.", "With spin–orbit coupling it has no gap, as the valence and conduction bands, of both spins together, overlap by at least 0.41 eV. Without it there is none, as they overlap by at least 0.42 eV. The two overlaps come from different k-points, so a change in them needn't all be the coupling's."]}, "run_times": {"relaxation_and_ground_state": ["The learned potential PET-OMat, first guess at the structure, which DFT may not use (14 atoms): 10 s on 4 vCPUs (AMD EPYC).", "r²SCAN single point (14 atoms, 3×3×3 k-mesh, spin-polarised): 20 s on 4 vCPUs (AMD EPYC).", "r²SCAN single point, 13 runs (spin-polarised): from 14 s (14 atoms, 144 k-points, light settings) to 2.4 min (56 atoms, 64 k-points, light settings) on 16 vCPUs, summing to 9.1 min.", "r²SCAN relaxation, 2 runs (14 atoms, 5×5×5 k-mesh, spin-polarised): 34 s (6 steps) and 60 s (8 steps) on 16 vCPUs (AMD EPYC).", "r²SCAN single point with band energies, 4 runs (14 atoms, 300 k-points, spin-polarised): from 24 s (bands at 4 k-points) to 53 s (bands at 30 k-points) on 16 vCPUs (AMD EPYC), summing to 2.5 min.", "r²SCAN single point with density of states (14 atoms, 4×4×4 k-mesh, 8×8×8 k-mesh for the density of states, spin-polarised): 27 s on 16 vCPUs (AMD EPYC).", "r²SCAN+SOC single point with density of states (14 atoms, 4×4×4 k-mesh, 8×8×8 k-mesh for the density of states): 7.4 min on 16 vCPUs (AMD EPYC).", "r²SCAN+SOC single point with band energies (14 atoms, 4×4×4 k-mesh, bands at 18 k-points): 4.2 min on 16 vCPUs (AMD EPYC).", "Together these used 6.8 vCPU-hours."]}}